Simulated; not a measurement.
{"material": "amorphous SiO₂/largely crystalline HfO₂ with an oxide layer of 75% P and 25% Pa", "family": "dipole layers between amorphous silica and largely crystalline hafnia", "design": {"dopant": "P", "codopant": "Pa", "share": 25}, "added_cations_1e14_per_cm2": {"P": 5.44, "Pa": 1.81}, "method": "Learned potentials made this structure. NEP89 quenched the two films, and PET-MAD relaxed them, and then, with every mass set to 25 u, melted the middle of the stack at 5000 K, held it at 3200 K for 4.5 ps, cooled it to 1400 K in 9 ps and then to 100 K, and relaxed it. r²SCAN at 500 eV (PAW, Γ point, dipole correction) then relaxed it for up to 12 steps, towards 0.12 eV/Å. Atoms tagged 0 stayed where the potentials put them, and those tagged 2 moved as one body. The undoped stacks' and crystalline oxides' values were calculated beforehand in the DFT code, with the same PAW files. A threshold shift is the vacuum step of a blank, which is the same stack with a layer of HfO₂, less this stack's. In trials with P alone, no chain of bonds joined the silica to the hafnia in 3 of 16 cells. The shift of such a cell is that of two separate faces with the oxide between them, and not of a bonded gate stack.", "check_against_measurements": "This method missed its check: for six elements, differences between mean shifts were 0.32 V off, where 0.25 was allowed and predicting no change gives 0.44. That supports a large change's direction, and not its size. The other quantities are unchecked. No measured shift was compared for P. No measured shift was compared for Pa.", "limits": "There is no silicon channel, gate metal or fixed charge, and the layer was put at the interface by hand. The potentials have no explicit long-range electrostatics. PET-MAD's energies favour large dipoles more than r²SCAN's do, so it probably exaggerates differences between layers. The slab's free faces can set its gap. The melt's height is fixed by an assumed volume for each oxide, which the added thickness mostly repeats.", "note": "This is one small glass. Its step scatters from glass to glass by 0.6 to 1.2 V, depending on the layer, so only the mean of many is a prediction. A state's shares are as the DFT code divides it among the atoms, and another division would give other shares.", "zero_of_the_shifts": "The blank only adds HfO₂ to HfO₂, which should shift nothing, yet its vacuum step lies 0.26 ± 0.05 V from that of the stack with no layer, for an unknown cause. So the zero of these shifts is unsure by about that much, and those from the blank were mostly more negative than the measured ones.", "threshold_shift_of_all_cells_V": {"mean": -0.594, "standard_error": 0.094, "cells": 126, "mean_from_the_stack_with_no_layer": -0.326}, "r2SCAN": {"vacuum_step_hafnia_less_silica_eV": 0.128, "slab_gap_eV": 2.178, "highest_filled_state_shares": {"O": 0.94, "Si": 0.0, "Hf": 0.06, "Pa": 0.0, "P": 0.0}, "lowest_empty_state_shares": {"O": 0.11, "Si": 0.0, "Hf": 0.0, "Pa": 0.88, "P": 0.0}, "threshold_shift_V": -1.802, "largest_force_left_eV_per_angstrom": 0.083, "dopants": {"P": {"effective_coordination_number": 3.9, "oxygen_bond_angstrom": 1.535, "share_of_its_oxygens_on_Si": 0.18, "share_of_its_oxygens_on_Hf": 0.5}, "Pa": {"effective_coordination_number": 5.24, "oxygen_bond_angstrom": 2.173, "share_of_its_oxygens_on_Si": 0.18, "share_of_its_oxygens_on_Hf": 0.27}}, "Si_O_Si_bridges": 45, "oxygens_on_one_Si": 6, "O_O_bonds": 0}, "structure_from_the_learned_potentials": {"cell_angstrom": [10.5, 10.5, 30.0], "elements": "O O O Si O O O Si Si Si O O O O Si O O O O O O O O O O Si Si O O O Si Si O Si O O Si O O O Si Si Si O Si O O Si O O O O O O O O Si O Si O O Si Si O Si O Si Si O Si O O O Hf O O Hf O O Hf O O O Hf O O Hf Hf Hf O O Hf Hf O O O Hf Hf O O O O O O O Hf O Hf Hf Hf O O O O O O O Hf O O Hf O O Hf O Hf O O O Hf Hf O Hf O O O O O O O O Hf Hf O O O O Pa O P P O O O O O O O P O P O Pa O P O O O O P O O", "tags": "1001110110101101100000101001101011100010000010100111001000101100001101112212211111121222211122112122221221111212122211112211211111112121122221211111111111111111111111111111", "positions_angstrom": [[6.561, 0.796, 11.709], [8.244, 7.063, 5.05], [1.873, 1.411, 6.869], [3.186, 4.206, 11.86], [2.581, 5.608, 12.363], [2.01, 6.246, 10.097], [1.326, 9.439, 7.138], [6.931, 6.402, 10.653], [9.741, 2.545, 9.527], [7.905, 9.722, 8.345], [5.306, 1.427, 13.73], [9.821, 8.393, 6.328], [8.092, 7.396, 11.163], [2.323, 2.956, 12.414], [4.308, 3.884, 6.258], [2.144, 2.843, 17.656], [5.706, 3.254, 10.149], [9.495, 9.501, 8.675], [7.973, 9.884, 5.134], [5.726, 4.216, 5.535], [7.394, 2.097, 5.402], [3.8, 10.243, 7.363], [8.595, 1.55, 10.142], [7.485, 3.846, 7.451], [7.311, 5.942, 9.137], [7.238, 3.66, 5.838], [0.405, 1.994, 6.618], [0.44, 2.42, 10.623], [7.005, 5.085, 11.566], [1.698, 5.361, 7.605], [2.521, 9.6, 11.123], [2.68, 9.256, 7.986], [3.258, 3.993, 10.249], [8.03, 8.488, 12.34], [8.731, 9.842, 11.75], [7.784, 0.582, 7.464], [1.443, 4.853, 6.074], [3.001, 4.612, 5.564], [4.692, 4.089, 12.435], [8.394, 4.509, 5.06], [8.338, 4.94, 8.309], [3.43, 1.327, 7.259], [1.965, 6.646, 8.544], [0.536, 7.417, 8.601], [5.023, 8.215, 12.186], [4.382, 4.26, 7.862], [9.213, 4.086, 9.398], [0.031, 8.687, 7.731], [7.431, 8.528, 7.307], [2.418, 9.725, 9.516], [1.826, 0.436, 11.761], [4.09, 9.368, 11.534], [0.649, 3.451, 5.982], [0.347, 5.81, 5.271], [7.092, 9.882, 9.703], [4.195, 2.248, 6.171], [9.213, 5.822, 5.586], [9.158, 5.789, 7.213], [6.072, 3.798, 11.666], [9.852, 1.128, 5.738], [0.054, 4.316, 14.32], [1.187, 1.91, 11.972], [8.248, 0.815, 5.91], [3.086, 7.684, 7.925], [8.273, 8.459, 5.891], [10.147, 2.132, 8.014], [1.546, 6.66, 11.627], [4.327, 3.354, 9.229], [3.798, 1.894, 8.731], [7.828, 0.315, 10.819], [1.759, 8.275, 11.606], [5.457, 7.094, 11.039], [9.217, 0.954, 22.674], [5.294, 9.79, 23.375], [5.534, 2.344, 20.946], [4.02, 2.648, 24.573], [5.493, 6.111, 23.063], [5.577, 9.546, 21.298], [9.556, 7.858, 22.247], [3.147, 6.687, 20.222], [10.2, 8.063, 18.459], [0.328, 2.427, 20.884], [0.135, 1.978, 13.281], [2.913, 7.673, 24.319], [10.156, 3.911, 18.405], [1.125, 4.324, 22.88], [5.387, 2.577, 23.032], [7.847, 0.911, 24.211], [0.455, 6.32, 22.862], [7.685, 7.068, 18.959], [5.027, 6.173, 20.846], [6.96, 0.642, 20.501], [2.673, 4.326, 24.182], [3.474, 9.628, 24.768], [8.994, 3.723, 22.366], [7.187, 7.022, 21.941], [0.054, 2.522, 23.139], [1.284, 8.269, 17.396], [6.092, 8.059, 23.864], [6.942, 5.898, 24.56], [3.879, 4.231, 22.537], [6.407, 4.296, 22.656], [9.632, 2.357, 15.595], [8.807, 9.432, 24.173], [1.218, 8.268, 23.41], [9.274, 3.868, 20.358], [0.699, 6.274, 16.468], [0.948, 0.818, 19.716], [3.888, 3.194, 20.3], [8.068, 7.532, 23.734], [7.885, 9.237, 20.332], [9.216, 2.58, 24.692], [6.042, 9.901, 15.358], [1.542, 2.656, 24.745], [1.643, 6.082, 24.624], [1.197, 0.665, 23.204], [2.625, 4.697, 19.682], [9.36, 7.777, 20.155], [3.933, 2.445, 15.809], [1.574, 6.895, 21.26], [10.304, 9.761, 22.611], [3.946, 7.701, 22.661], [4.337, 8.235, 19.389], [4.396, 0.46, 15.333], [6.23, 10.468, 24.95], [1.419, 4.881, 17.959], [0.041, 1.056, 18.078], [3.008, 1.412, 19.896], [7.378, 4.437, 19.596], [6.164, 7.877, 20.393], [3.986, 10.212, 19.001], [0.042, 9.776, 20.659], [7.979, 4.224, 24.058], [3.176, 7.987, 16.025], [6.51, 0.849, 22.646], [9.751, 5.787, 20.622], [8.583, 6.08, 16.643], [6.74, 2.663, 24.541], [9.372, 5.957, 24.07], [3.896, 0.851, 22.697], [4.098, 5.939, 24.582], [8.97, 2.14, 17.633], [2.772, 1.047, 24.343], [2.571, 4.614, 16.164], [3.861, 0.055, 17.126], [6.453, 8.778, 12.69], [1.593, 2.465, 15.183], [10.369, 6.66, 14.637], [8.352, 1.938, 19.636], [2.649, 3.095, 16.233], [6.682, 1.443, 13.135], [2.161, 6.768, 18.415], [0.143, 6.445, 12.427], [5.06, 3.776, 18.723], [4.237, 7.683, 13.577], [10.234, 8.637, 15.794], [6.289, 5.6, 17.626], [8.116, 0.41, 17.014], [6.497, 4.184, 18.385], [5.845, 0.398, 18.975], [7.474, 6.68, 17.442], [7.016, 2.91, 12.688], [8.036, 9.541, 15.593], [1.964, 9.666, 18.733], [0.152, 2.841, 14.604], [1.774, 7.627, 14.071], [8.643, 8.069, 13.775], [7.171, 3.252, 17.396], [3.12, 9.782, 14.294], [3.089, 8.245, 14.544], [7.798, 0.84, 13.936], [6.912, 7.929, 16.779]]}, "structure_after_r2SCAN": {"cell_angstrom": [10.5, 10.5, 30.0], "elements": "O O O Si O O O Si Si Si O O O O Si O O O O O O O O O O Si Si O O O Si Si O Si O O Si O O O Si Si Si O Si O O Si O O O O O O O O Si O Si O O Si Si O Si O Si Si O Si O O O Hf O O Hf O O Hf O O O Hf O O Hf Hf Hf O O Hf Hf O O O Hf Hf O O O O O O O Hf O Hf Hf Hf O O O O O O O Hf O O Hf O O Hf O Hf O O O Hf Hf O Hf O O O O O O O O Hf Hf O O O O Pa O P P O O O O O O O P O P O Pa O P O O O O P O O", "tags": "1001110110101101100000101001101011100010000010100111001000101100001101112212211111121222211122112122221221111212122211112211211111112121122221211111111111111111111111111111", "positions_angstrom": [[6.681, 0.794, 11.704], [8.244, 7.063, 5.05], [1.873, 1.411, 6.869], [3.311, 4.241, 11.843], [2.74, 5.652, 12.338], [2.039, 6.248, 10.087], [1.326, 9.439, 7.138], [6.996, 6.421, 10.596], [9.791, 2.567, 9.528], [7.905, 9.722, 8.345], [5.486, 1.445, 13.715], [9.821, 8.393, 6.328], [8.199, 7.379, 11.075], [2.443, 2.985, 12.351], [4.308, 3.884, 6.258], [2.464, 2.815, 17.55], [5.776, 3.234, 10.109], [9.495, 9.501, 8.675], [7.973, 9.884, 5.134], [5.726, 4.216, 5.535], [7.394, 2.097, 5.402], [3.8, 10.243, 7.363], [8.672, 1.552, 10.138], [7.485, 3.846, 7.451], [7.312, 5.956, 9.077], [7.238, 3.66, 5.838], [0.405, 1.994, 6.618], [0.532, 2.446, 10.573], [7.072, 5.107, 11.506], [1.698, 5.361, 7.605], [2.639, 9.629, 11.097], [2.68, 9.256, 7.986], [3.355, 4.049, 10.231], [8.165, 8.454, 12.268], [8.857, 9.819, 11.688], [7.784, 0.582, 7.464], [1.443, 4.853, 6.074], [3.001, 4.612, 5.564], [4.811, 4.084, 12.416], [8.394, 4.509, 5.06], [8.338, 4.94, 8.309], [3.43, 1.327, 7.259], [1.965, 6.646, 8.544], [0.536, 7.417, 8.601], [5.151, 8.262, 12.083], [4.382, 4.26, 7.862], [9.228, 4.097, 9.394], [0.031, 8.687, 7.731], [7.431, 8.528, 7.307], [2.428, 9.741, 9.502], [1.952, 0.467, 11.717], [4.228, 9.43, 11.439], [0.649, 3.451, 5.982], [0.347, 5.81, 5.271], [7.122, 9.892, 9.711], [4.195, 2.248, 6.171], [9.213, 5.822, 5.586], [9.158, 5.789, 7.213], [6.173, 3.797, 11.618], [9.852, 1.128, 5.738], [0.318, 4.317, 14.304], [1.315, 1.939, 11.904], [8.248, 0.815, 5.91], [3.086, 7.684, 7.925], [8.273, 8.459, 5.891], [10.147, 2.132, 8.014], [1.667, 6.68, 11.63], [4.378, 3.343, 9.221], [3.798, 1.894, 8.731], [7.923, 0.304, 10.804], [1.929, 8.289, 11.602], [5.545, 7.139, 10.936], [9.617, 0.84, 22.498], [5.693, 9.677, 23.199], [5.923, 2.235, 20.758], [4.419, 2.534, 24.396], [5.892, 5.997, 22.886], [5.907, 9.473, 21.077], [9.951, 7.746, 22.076], [3.54, 6.623, 20.083], [10.595, 7.962, 18.331], [0.705, 2.346, 20.715], [0.304, 1.99, 13.223], [3.313, 7.56, 24.142], [10.506, 3.83, 18.243], [1.525, 4.21, 22.703], [5.786, 2.464, 22.856], [8.247, 0.797, 24.034], [0.855, 6.206, 22.686], [8.055, 6.988, 18.738], [5.419, 6.064, 20.668], [7.342, 0.545, 20.332], [3.073, 4.213, 24.005], [3.874, 9.515, 24.591], [9.394, 3.626, 22.196], [7.58, 6.938, 21.741], [0.454, 2.408, 22.963], [1.692, 8.233, 17.334], [6.492, 7.946, 23.688], [7.341, 5.785, 24.383], [4.279, 4.117, 22.36], [6.807, 4.183, 22.479], [9.902, 2.323, 15.523], [9.207, 9.318, 23.996], [1.618, 8.155, 23.233], [9.639, 3.784, 20.208], [1.047, 6.26, 16.356], [1.347, 0.744, 19.58], [4.287, 3.152, 20.174], [8.468, 7.419, 23.557], [8.247, 9.144, 20.16], [9.615, 2.467, 24.516], [6.28, 9.916, 15.342], [1.942, 2.543, 24.568], [2.043, 5.968, 24.447], [1.597, 0.551, 23.028], [3.009, 4.64, 19.529], [9.725, 7.69, 20.008], [4.217, 2.419, 15.704], [1.928, 6.808, 21.068], [10.704, 9.647, 22.434], [4.346, 7.587, 22.484], [4.736, 8.135, 19.206], [4.608, 0.415, 15.309], [6.63, 10.354, 24.774], [1.767, 4.845, 17.855], [0.462, 0.97, 17.922], [3.39, 1.364, 19.786], [7.761, 4.346, 19.398], [6.54, 7.78, 20.21], [4.399, 10.153, 18.974], [0.401, 9.695, 20.487], [8.379, 4.111, 23.881], [3.488, 8.004, 15.913], [6.91, 0.736, 22.469], [10.128, 5.692, 20.419], [8.935, 6.002, 16.419], [7.14, 2.55, 24.364], [9.771, 5.843, 23.893], [4.296, 0.738, 22.52], [4.498, 5.825, 24.405], [9.366, 2.051, 17.547], [3.172, 0.933, 24.167], [2.878, 4.585, 16.034], [4.115, 0.07, 17.107], [6.592, 8.782, 12.6], [1.863, 2.439, 15.084], [10.534, 6.642, 14.646], [8.737, 1.846, 19.507], [2.941, 3.072, 16.125], [6.848, 1.476, 13.106], [2.56, 6.722, 18.273], [0.276, 6.452, 12.414], [5.432, 3.698, 18.554], [4.377, 7.694, 13.443], [10.364, 8.581, 15.683], [6.671, 5.484, 17.409], [8.523, 0.308, 16.938], [6.869, 4.071, 18.2], [6.255, 0.29, 18.779], [7.818, 6.582, 17.245], [7.158, 2.933, 12.615], [8.276, 9.544, 15.473], [2.376, 9.547, 18.709], [0.414, 2.836, 14.547], [1.936, 7.646, 14.06], [8.772, 8.016, 13.695], [7.532, 3.124, 17.221], [3.304, 9.794, 14.208], [3.274, 8.258, 14.447], [7.993, 0.892, 13.878], [7.262, 7.815, 16.552]]}, "run_times": ["melt and quench of 2 cells with the learned potential PET-MAD, 64 runs (172 atoms): 2,131 to 17,304 s each on 4 vCPUs (AMD EPYC, Intel Xeon).", "r²SCAN relaxation, 128 runs (172 atoms): 285 to 2,963 s each on 16 vCPUs (AMD EPYC, Intel Xeon).", "HSE06 single point, 4 runs (172 atoms): 396 to 627 s each on 16 vCPUs (AMD EPYC)."]}